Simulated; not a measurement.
{"compound": "BiBr3", "formula": "BiBr3", "g_per_mol": 448.7, "ligands_with_charges_guessed_from_their_bond_lengths": {"Br": "[Br-]"}, "crystal": "The start is a measured structure (von Benda, 1980, Zeitschrift fuer Kristallographie (149,1979-) 151 271; COD 8103606). As it's used here, it's in C2/m and is made of endless layers, with 2 BiBr3 in a primitive cell.", "method": "Plane-wave PAW DFT in VASP 6.6.1, at 520 eV, without spin–orbit coupling. rev-vdW-DF2 relaxed the crystal, with its cell and in its starting symmetry unless a mode at Γ proved clearly unstable, and the free molecule. r²SCAN-D4, r²SCAN+rVV10 and, in all but the dearest crystals, PBE0-D4 are single points on those structures. The compound is taken to stay this crystal and to evaporate whole: melting, other crystal forms, the loss of a ligand and decomposition weren't calculated, so a value doesn't show that it can be sublimed. Each molecule is in a cube that keeps it over 9 Å from its images, with a dipole correction. The crystal's k-mesh is 3×2×2 for its energies, in a primitive cell of 6.9×7.2×7.2 Å. PBE0's exact exchange is cut off at 7 Å in both phases. No other size of molecule was tried in the vapour. Every method shares rev-vdW-DF2's harmonic vibrations. The crystal has no thermal expansion or disorder, which overstates the entropy of sublimation and the pressure. The gas is ideal, with one conformer and any mirror image. Above its melting point the real pressure is the liquid's, which is lower. The vibrations come from finite differences, of 0.015 Å in the gas and 0.015 Å in the crystal, in a cell of 96 atoms at one k-point, with Phonopy and no dipole–dipole correction. Imaginary modes count as real, and none as under 8 cm⁻¹.", "known_errors": ["In a check against measurements, rev-vdW-DF2 met our marks for enthalpies and temperatures, but missed our mark for changes between like compounds. They're mostly halides, carbonyls, cyclopentadienyls and β-diketonates, with no amide or alkoxide. Some vibrations, single points and gases' shapes were redone after its first scores.", "On 69 measured crystals the enthalpy's mean error was 13% in rev-vdW-DF2, 13% in r²SCAN-D4, 19% in r²SCAN+rVV10 and 11% in PBE0-D4, with biases of +8%, +3%, +17% and +3%. Part of that is the measurements', as two of one compound differ by 13% on average, in the 39 that have several. In rev-vdW-DF2 the change between 92 like pairs was off by 14 kJ/mol (81% of its mean size), with the right sign in 40 of the 53 changes of 10 kJ/mol or more.", "On 29, the kelvins at which a measured pressure is reached were off by 8%, 12%, 8% and 12%, in that order of methods, and the pressures by a mean 1.0, 1.6, 1.0 and 1.7 powers of ten. For the 16 metal-organics, hypothetical packings included, log10 of the calculated pressure over the measured one averaged +1.2, +1.9, +0.1 and +2.4, and 9 M(acac)3's entropies of sublimation were 12 to 20% too high, which r²SCAN+rVV10's high enthalpies offset.", "Hypothetical packings were off by 24% in 25 enthalpies and 15% in 6 temperatures, in rev-vdW-DF2. The worst temperature, ZrBr4's, was off by -44%.", "A second DFT program, our DFT code, repeated 44 early crystals' static energies on the same structures. It differed by a mean 1.5% in r²SCAN+rVV10, but was always lower in rev-vdW-DF2: by 4 to 7% for compounds with carbon, and by up to 18% for halides.", "In small crystals, 680 eV (six tested) or finer grids (five) moved the static energies by 0.6% at most. Another 3 Å on the least vacuum and the mesh's least repeat (eleven) moved them by up to 0.3%, or 2% in SbI3. A larger cell for the vibrations moved six crystals' entropies by up to 1.6%, and their lowest optical modes by up to 7%, but in 39 whose first cell had forces of over 0.04 eV/Å it moved the entropy by up to 6%, and in 17 of those a low mode by 10 to 58%. ", "For a random 30 early molecules of over 35 atoms, a longer search of the gas's shapes, from another seed, gained at most 0.6 kJ/mol (0.3% of the static energy). "], "spin": {"net_unpaired_electrons": "0", "about": "No other spin of the crystal's own molecule was calculated."}, "sublimation": [{"change": "BiBr3, crystal → BiBr3, gas", "static_energy_kJ_per_mol": {"rev-vdW-DF2": 137.3, "r²SCAN-D4": 125.9, "r²SCAN+rVV10": 136.1, "PBE0-D4": 141.0, "range": "15.1 kJ/mol, 11% of their mean size"}, "enthalpy_at_298_K_kJ_per_mol": {"rev-vdW-DF2": 132.5, "r²SCAN-D4": 121.1, "r²SCAN+rVV10": 131.3, "PBE0-D4": 136.1, "range": "15.0 kJ/mol, 12% of their mean size"}, "entropy_at_298_K_and_1_bar_J_per_mol_K": 182, "zero_point_change_kJ_per_mol": -1.3}, {"change": "2 BiBr3, crystal → Bi2Br6 (the dimer), gas", "static_energy_kJ_per_mol": {"rev-vdW-DF2": 220.1, "r²SCAN-D4": 199.4, "r²SCAN+rVV10": 215.3, "PBE0-D4": 223.8, "range": "24.4 kJ/mol, 11% of their mean size"}, "enthalpy_at_298_K_kJ_per_mol": {"rev-vdW-DF2": 215.4, "r²SCAN-D4": 194.6, "r²SCAN+rVV10": 210.6, "PBE0-D4": 219.1, "range": "24.5 kJ/mol, 12% of their mean size"}, "entropy_at_298_K_and_1_bar_J_per_mol_K": 234, "zero_point_change_kJ_per_mol": -1.6}], "vapour_pressure_over_the_crystal": {"°C": [25, 250, 300, 350], "log10_Pa": {"rev-vdW-DF2": [-8.7, 1.1, 2.3, 3.2], "r²SCAN-D4": [-6.7, 2.3, 3.3, 4.2], "r²SCAN+rVV10": [-8.5, 1.3, 2.4, 3.3], "PBE0-D4": [-9.4, 0.8, 1.9, 2.9], "range": [2.7, 1.5, 1.4, 1.3]}, "K_at_which_it_is_133_Pa_(1_Torr)": {"rev-vdW-DF2": 567, "r²SCAN-D4": 516, "r²SCAN+rVV10": 561, "PBE0-D4": 583, "range": "67 K, 12% of their mean size"}, "share_of_the_molecules_there": {"BiBr3": {"rev-vdW-DF2": 1.0, "r²SCAN-D4": 1.0, "r²SCAN+rVV10": 1.0, "PBE0-D4": 1.0}, "Bi2Br6 (the dimer)": {"rev-vdW-DF2": 1.3e-05, "r²SCAN-D4": 2e-05, "r²SCAN+rVV10": 2.3e-05, "PBE0-D4": 2e-05}}}, "parts_of_the_first_static_energy_kJ_per_mol": {"the_D4_term_of_r²SCAN-D4": 34.5, "the_D4_term_of_PBE0-D4": 83.4}, "in_rev-vdW-DF2": {"crystal": {"density_g_per_cm3": 5.225, "lowest_optical_modes_at_Γ_cm-1": "34 36 39 42 56 60 61 65 67 72 95 96", "space_group": "C2/m", "hall_symbol": "-C 2y", "cell_Å_and_degrees": [7.153, 12.389, 6.852, 90.0, 110.061, 90.0], "fractional_sites": "Bi 0.5000 0.6665 0.0000; Br 0.2440 0.0000 0.2633; Br 0.7528 0.1685 0.2569"}, "gas": {"BiBr3": {"search": "The learned potential OrbMol-v2 relaxed 24 shaken starts, with its groups turned and its ligands swung about the metal. DFT relaxed the shape that it has in the crystal's start, and the potential's lowest. They ended within 0.3 kJ/mol.", "net_unpaired_electrons": 0, "ligand_atoms_at_bonding_distance": "Bi has 3 Br", "dipole_D": 3.18, "symmetry_within_0.3_Å": {"symmetry_number": 3}, "lowest_modes_cm-1": "60 60 73 207 207 217", "structure_Å": "Bi 0.331 -0.413 -0.391; Br -2.270 -0.611 -0.310; Br 0.556 2.148 -0.835; Br 0.848 -0.456 2.167"}, "Bi2Br6 (the dimer)": {"search": "The learned potential OrbMol-v2 relaxed 32 shaken starts, with its groups turned and its ligands swung about the metal. DFT relaxed the shape that it has in the crystal's start, and the potential's lowest. The first ended lower, by 0.3 kJ/mol.", "net_unpaired_electrons": 0, "ligand_atoms_at_bonding_distance": "Bi has 4 Br; Bi has 3 Br", "dipole_D": 2.6, "symmetry_within_0.3_Å": {"symmetry_number": 1}, "lowest_modes_cm-1": "13 27 28 39 41 48 60 65 67 72 76 89", "structure_Å": "Bi 2.127 -0.462 0.462; Bi -1.735 0.333 -0.402; Br 1.400 1.679 -0.923; Br 4.153 0.605 1.745; Br -3.823 -0.904 0.586; Br -2.691 0.966 -2.758; Br 0.291 -0.151 2.350; Br -0.355 -1.858 -1.159"}}}, "run_times": ["rev-vdW-DF2 relaxation of a crystal and its cell in VASP (8 atoms): 82 s on 16 vCPUs (AMD EPYC).", "rev-vdW-DF2 force constants of a crystal by finite differences in VASP (96 atoms): 4,710 s on 16 vCPUs (Intel Xeon).", "phonons and free energies from the force constants, in Phonopy (8 atoms): 2 s on 4 vCPUs (AMD EPYC).", "single points on a crystal, up to r²SCAN+rVV10, in VASP (8 atoms): 86 s on 16 vCPUs (AMD EPYC).", "single points on a crystal, up to PBE0, in VASP (8 atoms): 324 s on 16 vCPUs (AMD EPYC).", "a search of a molecule's shapes, with the learned potential OrbMol-v2, 2 runs (4 to 8 atoms): 19 to 26 s each on 8 vCPUs (AMD EPYC).", "rev-vdW-DF2 relaxation of a molecule in VASP, 4 runs (4 to 8 atoms): 130 to 1,116 s each on 16 vCPUs (AMD EPYC).", "rev-vdW-DF2 force constants of a molecule by finite differences in VASP, 2 runs (4 to 8 atoms): 350 to 1,326 s each on 16 vCPUs (AMD EPYC).", "single points on a molecule, up to r²SCAN+rVV10, in VASP, 2 runs (4 to 8 atoms): 137 to 201 s each on 16 vCPUs (AMD EPYC).", "single points on a molecule, up to PBE0, in VASP, 2 runs (4 to 8 atoms): 71 to 92 s each on 16 vCPUs (AMD EPYC)."]}